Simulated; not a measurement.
{"formula": "BaNi6As2", "space_group": "P4/mmm", "property": "magnetocrystalline anisotropy and orbital moments", "method": {"name": "r²SCAN with spin–orbit coupling, in the projected form, by second variation, summed by tetrahedra, without the spins' canting", "program": "dft", "known_error": "On 20 ferromagnetic metals in our tests, given their measured structures and orders, it had the measured easy direction for 16 and the anisotropy constant within a factor of two for 10, but another order can reverse its sign. r²SCAN has no unique form for spins that can tilt. On 60 random magnets with small cells, in the DFT code but with smearing, older PAW data and coarser k-meshes, the spin–orbit part in its multicollinear form, which we trust less, differed from the projected form's by a median of 21%, and had the other sign for 6."}, "notes": ["The anisotropy is for 0 K, and includes the dipolar energy. We haven't tested the orbital moments against measurements.", "An element's sites are numbered as they come in the structure.", "The remaining notes are on the crystal's structure and ground state.", "r²SCAN can give a metal moments that are too large, or that the real one lacks, and can choose the wrong order."], "caution": "The crystal's structure or ground state is in some doubt; see the notes after the results.", "values": {"anisotropy_constant_MJ_per_m3": -0.59, "anisotropy_energy_meV_per_magnetic_atom": -0.53, "easy_plane_at_right_angles_to": "c", "direction_is_clear_of_the_k_point_error": true, "spin_magnetisation_T": 0.17, "orbital_moments_μB": {"spins along c": {"Ni1": 0.077, "Ni2": 0.027, "Ni3": 0.022}, "spins along a": {"Ni1": 0.084, "Ni2": 0.013, "Ni3": 0.017}}}, "structure": {"cell": {"a": 4.014, "c": 8.825}, "sites": [["Ba", "1a", 0, 0, 0], ["Ni", "1b", 0, 0, 0.5], ["Ni", "1d", 0.5, 0.5, 0.5], ["Ni", "4i", 0, 0.5, 0.3467], ["As", "2h", 0.5, 0.5, 0.2146]], "relaxed_in": "r²SCAN", "starting_structure": "a calculated one from the Alexandria database"}, "ground_state": {"method": "r²SCAN", "program": "dft", "energy_above_hull_meV_per_atom": 83, "magnetic_order": "ferromagnetic", "kind_of_order_is_decided_in_this_method": false}, "notes_on_the_results": {"notes": ["Spin–orbit coupling is added to the collinear state by second variation. In r²SCAN the spin moments within atomic spheres are Ni1 0.89, Ni2 0.21, Ni3 0.27 μB.", "The spins lie in the plane at right angles to c. Along c they cost 0.53 meV per magnetic atom more, so K = −0.59 MJ/m³, to within about 0.02 from the k-points and how they are summed.", "In meV per magnetic atom, the energy along a less that along c is made of −0.51 from spin–orbit coupling in second variation with smearing, −0.01 from removing the smearing and −0.01 from the dipolar fields between the atoms (without a sample's shape). Half the change in each element's spin–orbit energy is Ba −0.02, Ni −0.52, As +0.02. That splits what two elements cause together equally between them, and would add up to the first part if second order were exact.", "Orbital moments are means over a site's atoms, projected on orthogonalised (Löwdin) atomic orbitals, in second variation, and positive where parallel to the atom's spin.", "The anisotropy field 2|K|/M would be 8.9 T, but no field, magnetic hardness or energy product is given as a value where μ₀M is under 0.2 T.", "The dipolar part is summed over the spin density of the run without spin–orbit coupling. It leaves out each atom's field on itself, taking an atom to be all the points that lie nearest to it.", "In its projected form, r²SCAN sees the spin density only along the direction that is being tested, so a tilt of the spins away from that direction has no exchange field. Symmetry lets the spins cant when they lie along some of these directions. The projected form leaves out the energy of that canting, which can exceed the whole anisotropy, and reverse its sign.", "The finest k-mesh has 3,240 points. The directions' energies are summed on it by tetrahedra, which have no smearing but converge more slowly with the k-mesh. The density, the spin and orbital moments and the elements' shares have a Gaussian smearing of 0.1 eV. The PAW data and the cutoff, of 528 eV, are the defaults of the DFT code.", "The remaining notes are on the crystal's structure and ground state.", "The magnetic order is undecided, since the lowest states are too close to rank with confidence."]}, "run_times": {"this_property": ["r²SCAN single point (9 atoms, 405 k-points, spin-polarised): 77 s on 4 vCPUs (Intel Xeon).", "NumPy and SciPy, dipolar sum over the spin density: 14 s on 4 vCPUs (Intel Xeon).", "r²SCAN single point with force-theorem magnetic anisotropy, continued from the converged state (9 atoms, 405 k-points, 3,240-point k-mesh for the non-self-consistent bands, spin-polarised): 8.9 min on 4 vCPUs (Intel Xeon).", "Together these used 42 vCPU-minutes."]}}